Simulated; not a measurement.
{"film": "amorphous In–Ga oxide (In:Ga = 1:1)", "defect": "one added H", "method": "Plane-wave PAW DFT in VASP 6.6.1, with the potentials In_d, Ga_d_GW, Zn, O and H, at 450 eV, in a periodic amorphous cell of about 72 metal atoms, made self-consistent at the one k-point (¼, ¼, ¼). Each run begins with a rough one in PBEsol, which in a charged cell gives a BRMIX warning, as it starts from neutral atoms. Every run is a single point at a structure that r²SCAN relaxed in our DFT code, in a cell that a learned potential had quenched. A defect's structure is a minimum from a search about one site. It needn't be the lowest there, nor its charge the stable one. The cell has one defect for about 100 O, and a uniform background cancels any charge. Its O are matched to the perfect film's by the least movement, which also names any vacant site, and a distance from the defect is from the nearest of that site and its H. r²SCAN and LAK are meta-GGAs, and HSE06 is a screened hybrid. A quadrupole coupling, as NMR sees it, is C_Q = eQV_zz/h, where V_zz is the largest principal value in size of the electric field gradient at the nucleus, with the atoms at rest and no spin. η is that tensor's asymmetry, from 0 to 1, and near 1 the sign of C_Q means little. Q is 2.85783 for ²H, −25.58 for ¹⁷O, 772 for ¹¹⁵In, 107 for ⁷¹Ga and 122 for ⁶⁷Zn, in mb (Pyykkö, Mol. Phys. 116, 1328, 2018), the last good to 8%. The cores are frozen, so their polarisation is left out. The atoms described are any H, any hydroxyl's O, the nearest metal to any H on metal and, where electrons are trapped, the nearby metal or pair of metals whose spheres gain most s electrons in r²SCAN. Beside an H, those must also match the metals that hold the electrons in our DFT code. If that leaves no O or no metal, the most changed one is added, which is that within 4 Å whose 1s level the defect moves most, up or down. In, Ga and Zn count as bonded to O within 2.65, 2.35 and 2.5 Å, and to H within 2.45, 2.2 and 2.25, and H to O within 1.3.", "film's_making": "The film is modelled by 8 cubic, periodic and stoichiometric cells of 180 atoms, with no surface and no hydrogen of their own. A learned potential cooled each from a melt, at 10 K/ps from 1,900 to 700 K, at no pressure. r²SCAN relaxed the cells to zero pressure, though a cube keeps a shear stress of about 1 GPa, and aged them: it put a vacancy (neutral, and +2) or a proton at each O, or a hydride beside each metal atom, relaxed, undid that and relaxed again, and kept any form that was over 0.04 eV lower with no O–O or metal–metal bond. A wider search can still find lower ones. A sputtered or ALD film isn't made so, and its structure may differ.", "known_errors": "Against PySCF's r²SCAN with all electrons in 11 small molecules, the gradients at In, Ga and Zn were on average 10 to 12% too small with the usual potentials, and 2 to 4% with semicore ones, which free the next s and p shells. With either they were about 4% too small at O, and 3% too large at H. In four cells of amorphous InGaZnO₄, semicore potentials raised In's by 10%, Ga's by 9% and Zn's by 4%. No value here is corrected for that. In five defects' cells with the usual potentials, a cutoff of 600 eV or four k-points moved an element's in r²SCAN by under 1% on average. No larger cell was tried, and no second code has repeated a film.", "lab_check": "Against seven measured couplings of Zn, Ga and O in crystalline oxides and hydroxides, r²SCAN's median miss was 20%, which misses our bar of 15%, LAK's 20% and HSE06's 18%. r²SCAN's were 20 to 26% too small at three Ga, 43% at the one Zn, and up to 17% too large at three O. With semicore potentials, which we tried afterwards, its median miss was 18%. We found none at In or H, or in a film.", "series": "Quadrupole couplings: added H atoms in amorphous In–Ga oxide (In:Ga = 1:1)", "cell": {"name": "cell 3, site 149", "atoms_with_no_defect": "In36 Ga36 O108", "side_Å": 13.2, "film's_density_g/cm³": 6.02}, "charge": "−1", "hydrogen_is": "H on metal", "atoms_within_4_Å_of_the_defect_or_described_below,_by_their_numbers_in_this_cell,_xyz_in_Å": "H 180: 0.00 0.00 0.00; In 31: 0.22 1.39 1.27; In 0: 0.69 -1.59 -0.92; O 172: 0.50 -2.24 1.11; O 120: 0.02 -0.32 -2.54; Ga 42: -0.79 -1.25 2.12; O 170: -1.76 0.44 1.83; O 113: 2.27 1.08 1.07; O 106: -1.05 2.25 -1.13; In 15: -1.83 0.51 -2.22; O 167: 0.51 0.04 2.93; O 82: 2.61 -0.50 -1.57; O 112: -1.19 -2.64 -1.25; Ga 68: 3.13 1.28 -0.55; O 149: 2.04 2.00 -1.93; O 171: -3.38 0.01 -0.91; Ga 53: 1.69 0.21 -3.10; Ga 48: 0.45 3.08 -1.69; O 97: -2.37 -2.29 1.34; O 132: -0.27 3.37 1.62; In 18: -3.65 -0.43 1.04", "about_this_form": ["This form came from a search for H on metal, which usually isn't the lowest at this charge: in r²SCAN a hydroxyl beside a metal–metal bond is often lower.", "The film doesn't go back once this defect is undone, so its changes include a lasting rearrangement."], "nuclei": [{"nucleus": "²H of atom 180", "is": "an H on metal", "neighbours_(and_how_many_O_each_metal_has)": "In at 1.89 Å (4 O), In at 1.96 Å (5 O); nearest O at 2.55 and 2.56 Å", "C_Q_MHz": {"r²SCAN": 0.059, "LAK": 0.062, "HSE06": 0.061}, "η": {"r²SCAN": 0.04, "LAK": 0.03, "HSE06": 0.04}}, {"nucleus": "¹⁷O of atom 97", "is": "the most changed O within 4 Å", "neighbours_(and_how_many_O_each_metal_has)": "Ga at 1.88 Å (4 O), Ga at 2.05 Å (5 O), In at 2.27 Å (6 O), In at 2.44 Å (6 O)", "from_the_defect_Å": 3.56, "in_the_perfect_film": "Ga at 1.85 Å (4 O), In at 2.16 Å (5 O), In at 2.23 Å (6 O)", "moved_from_there_Å": 0.29, "in_the_perfect_film_in_r²SCAN": {"C_Q_MHz": -4.38, "η": 0.78}, "C_Q_MHz": {"r²SCAN": -3.78, "LAK": -3.64, "HSE06": -3.89}, "η": {"r²SCAN": 0.92, "LAK": 0.92, "HSE06": 0.92}}, {"nucleus": "¹¹⁵In of atom 31", "is": "the nearest metal to an H on metal", "neighbours": "O at 2.07, 2.08, 2.16 and 2.27 Å; H at 1.89 Å; nearest metal Ga at 2.95 Å", "from_the_defect_Å": 1.89, "in_the_perfect_film": "O at 2.03, 2.05, 2.09, 2.24 and 2.41 Å; nearest metal Ga at 2.95 Å", "moved_from_there_Å": 0.27, "in_the_perfect_film_in_r²SCAN": {"C_Q_MHz": -311, "η": 0.57}, "C_Q_MHz": {"r²SCAN": 209, "LAK": 208, "HSE06": 220}, "η": {"r²SCAN": 0.88, "LAK": 0.89, "HSE06": 0.88}}], "other_atoms_within_4_Å": {"columns": "the atom (and its neighbours), its distance from the defect in Å, C_Q in MHz in the perfect film in r²SCAN, the same here in r²SCAN, LAK and HSE06, and η here in r²SCAN", "rows": ["In 0 (5 O and 1 H, was 6 O) 1.96 191 137 135 142 0.33", "O 172 (InGa2) 2.55 5.63 5.63 5.28 5.80 0.26", "O 120 (In2Ga) 2.56 6.12 5.59 5.24 5.80 0.46", "Ga 42 (5 O, was 4 O) 2.58 -21.7 -9.9 -9.9 -10.3 0.43", "O 170 (In2Ga2, was In2Ga) 2.58 3.75 -2.87 -2.80 -2.90 0.89", "O 113 (In2Ga) 2.73 5.63 4.33 4.02 4.50 0.47", "O 106 (In2Ga, was In3Ga) 2.73 -2.43 -2.95 -2.83 -3.05 0.73", "In 15 (5 O) 2.92 331 339 334 357 0.40", "O 167 (InGa2) 2.97 4.48 -4.19 -3.96 -4.34 0.70", "O 82 (In2Ga2) 3.09 -2.29 2.32 2.25 2.37 0.32", "O 112 (InGa2) 3.16 5.30 5.22 4.87 5.44 0.16", "Ga 68 (5 O) 3.43 -18.2 -17.9 -18.2 -18.7 0.54", "O 149 (InGa3) 3.44 -2.12 -2.10 -2.00 -2.22 0.78", "O 171 (In2Ga) 3.50 3.12 3.90 3.59 4.16 0.17", "Ga 53 (5 O) 3.53 -18.6 -19.0 -19.2 -19.8 0.33", "Ga 48 (4 O) 3.54 23.8 26.6 26.7 27.5 0.53", "O 132 (InGa2) 3.75 6.33 5.96 5.57 6.17 0.35", "In 18 (6 O, was 5 O) 3.82 -202 -293 -291 -305 0.49"]}, "run_times": ["r²SCAN ground state, with core levels and field gradients, in VASP, 2 runs (180 to 181 atoms): 501 to 691 s each on 16 vCPUs (AMD EPYC, Intel Xeon).", "LAK ground state, with core levels and field gradients, in VASP (181 atoms): 996 s on 16 vCPUs (Intel Xeon).", "HSE06 ground state, with core levels and field gradients, in VASP (181 atoms): 2,613 s on 16 vCPUs (AMD EPYC)."]}